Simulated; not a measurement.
{"subject": "β-Ga₂O₃ with Si on 1.67% of the Ga sites (6.3×10²⁰ cm⁻³)", "series": ["Dopants on 1.67% of the Ga sites of β-Ga₂O₃ (6.3×10²⁰ cm⁻³)", "Si on Ga in β-Ga₂O₃"], "host": {"name": "β-Ga₂O₃", "space_group": "C2/m", "conventional_vectors_ang": {"a": [12.256, 0.0, 0.005], "b": [0.0, 3.04, 0.0], "c": [-1.389, 0.0, 5.641]}, "about": "Its lattice was relaxed beforehand in our DFT code, with r²SCAN.", "conduction_edge_at": "Γ", "valence_edge_at": "a point 0.70 Å⁻¹ from Γ"}, "cell": {"about": "One neutral dopant in a periodic cell with the undoped lattice, so the dopants form an ordered array, all of them substitutional, with no pairs, clusters or compensating defects. It doesn't show whether so much can be dissolved, or how much of it would be active in a real sample. In particular, one neutral dopant can't form a negative DX centre by taking another's electron.", "formula": "Ga59O90Si", "nearest_dopants_apart_ang": 12.1, "vectors_ang": [[7.517, 7.599, -5.638], [7.517, -7.599, -5.638], [-10.868, 0.0, -5.646]]}, "structure": {"method": "r²SCAN in VASP 6.6.1 (our patched build), on a k-mesh of 3×3×3, through Γ, with our own optimiser. PBEsol first relaxed 12 starts with no symmetry in a cell of 60 atoms: the dopant on each of the 2 distinct sites, and on the best one or two, with its neighbours moved out or in, with a bond broken in either of two ways, and shaken. r²SCAN then relaxed the lowest few there, each with the symmetry that it nearly had, and the best once more with no symmetry and a bond stretched. The lowest, and up to three others that might be lower at this concentration, were then relaxed in this cell. A form with less symmetry is taken only if it's lower by about 0.03 eV. In r²SCAN, a dopant whose valence differs from the replaced atom's began with a moment, and unless one is given lost it, or was lower without it. A hybrid's own relaxation, which wasn't run, might trap a carrier that this leaves free.", "site": "Ga 4i, beside 4 O", "point_group": "m", "keeps_the_site's_symmetry": true, "dopant's_move_ang": 0.01, "bonds_ang": ["O 1.645", "O 1.652", "O 1.652", "O 1.659"], "the_replaced_atom's_bonds_ang": ["O 1.836", "O 1.841", "O 1.841", "O 1.869"], "atoms_near_the_dopant_ang": ["Si 0.000 0.000 0.000", "O 0.425 0.000 1.589", "O -0.894 1.365 -0.261", "O -0.894 -1.364 -0.261", "O 1.218 0.000 -1.126", "Ga 0.018 3.010 -0.016", "Ga 0.018 -3.010 -0.016", "Ga 3.219 0.000 -0.590", "O 2.865 1.530 0.542", "O 2.865 -1.530 0.542", "Ga 0.105 1.534 2.915", "Ga 0.105 -1.534 2.915", "O -3.258 0.000 0.525", "Ga -2.917 -1.502 -0.641", "Ga -2.917 1.502 -0.641", "O -2.722 0.000 -2.020", "O -0.406 -1.527 -3.024", "O -0.406 1.527 -3.024", "O -1.788 -1.513 2.574", "O -1.788 1.513 2.574", "Ga 1.496 -1.560 -2.735", "Ga 1.496 1.560 -2.735", "O 0.459 3.035 1.757", "O 0.459 -3.035 1.757", "O 1.330 3.032 -1.332", "O 1.330 -3.032 -1.332", "Ga -1.392 0.000 -3.343", "Ga -2.804 0.000 2.307", "O 3.351 -1.487 -2.014", "O 3.351 1.488 -2.014"]}, "lattice_strain": {"method": "r²SCAN in VASP 6.6.1 (our patched build): the doped cell's stress, less the undoped cell's and corrected for the plane waves' cutoff and the forces left on its atoms, over the host's stiffness. This is the strain that would free the cell, to first order, averaged over the dopant's orientations. It includes the free carriers' own effect. The bands below are at the undoped lattice, and the gap's further change is the undoped host's under this strain, in r²SCAN.", "known_error": "Against measured lattices, for 17 dopants in Si, Ge, diamond, GaAs, GaSb and two oxides, the median error in the strain over the dopants' density was 0.25 Å³, or 9%, with every sign right, which passed our check. In those oxides, Nb's in SrTiO₃ was 1% too large, and Sn's in In₂O₃ 37% too small. It has no layered host.", "mean_linear_strain_percent": 0.042, "by_axis_percent": {"along a": 0.186, "along b": -0.03, "normal to a and b": -0.029}, "linear_strain_over_the_dopants'_density_ang3": 0.67, "gap's_further_change_eV": -0.01}, "bands": {"method": "Each method is a self-consistent run in VASP 6.6.1 (our patched build) on the structure above, with a Gaussian smearing of 0.08 eV and no spin–orbit coupling. Our own script unfolds its orbitals by projecting them on the host's Bloch states. A doped cell's band edge is where most of the weight of the host's edge state has gone, so the dopant's own states may lie in the gap beyond it. Where the dopant splits degenerate states, an edge or valley is the mean of those that fold onto one k-point of the cell. Changes are from the same cell with no dopant, and an edge's own shift is against the mean potential at the cores of the host's atoms beyond the dopant's neighbours. A share on an atom is that of the weight within all the atoms' spheres. Carriers count as free where over half of their orbital (or 35%, if that gives a whole number of them) lies on the host's few states nearest the edge, or nearly all on its nearest dozen, and the edge itself holds some. Two filled orbitals that share one such state evenly count as one. The plane waves reach 430 eV, with the PAW files Ga_d_GW, O_GW and Si_GW. The undoped host's Fermi surface for that many carriers comes from fine k-meshes of its primitive cell, in the same method, at 0 K, and gives the rigid bands' values. The unfolded band's shift and slope at one pair of k-points then give the values with the dopant, and those with the same carriers in a uniform background in its place. Those points lie away from the array's Bragg planes, on HSE06's surface for the nearest of 0.5, 1, 2 or 3 carriers in the cell. An ordered array also slows an orbital just by mixing in the host's states that it folds nearby, as a random alloy wouldn't. So the slope is divided by that which the same mixture of up to 14 of the nearest would have in the rigid bands. The Fermi level and the edges keep the array's repulsion between those states, except among nearly level ones, whose mean is taken. The optical mass is ne²/ε₀ωp², with ωp unscreened, so a measured plasma edge lies lower by about √ε∞. It has no enhancement by phonons. None of these functionals has the carriers' dynamical screening, which narrows a real doped crystal's gap, and only the hybrid has part of their exchange. The absorption edge is the lowest vertical transition that the carriers don't block, whether or not it's allowed, with no excitons or band tails. The band that holds no carriers is taken to shift as its edge does. The array folds host states near the conduction edge onto each other, and the dopant's self-consistent potential mixes them. The scattering potential is the root-mean-square matrix element between those that first become nearly level, about 0.92 eV from the edge and 0.56 Å⁻¹ apart, times the cell's volume. Where a second band is nearly level at the same wavevector, the mean includes the element with it too, which may be zero by symmetry. In the Born approximation the rate of scattering between them goes as its square. It isn't a mobility, and says nothing of scattering between other states. It's left out where the dopant mixes them strongly with further levels.", "known_error": "The masses missed our check against measured plasma energies: for 10 pairs of host and dopant, HSE06's median error was 32%, and the meta-GGAs' 19 to 34%. In HSE06, Mo in In₂O₃ got no mass, and counts as a miss. P in Ge was within 1%, Sn in In₂O₃ about 10% too light, C in GaAs 45% too heavy, and Nb in SrTiO₃ 65% too light. Two labs' masses for Al in ZnO themselves differ by a factor of 1.8. The rise of the absorption edge, or of the Fermi level over the valence edge, missed our check: for 10 donors in oxides and GaN, HSE06's was always above the measured one, by a median of 0.24 eV, or 82%, and the meta-GGAs' by 0.23 to 0.29 eV. It had the right order in 39 of the 41 pairs of one lab's samples that differ by over 0.05 eV. The gap's narrowing by carriers missed our check: for Si in β-Ga₂O₃ and Zn in GaAs, HSE06 gave only about 12% of that inferred from measurements, and the meta-GGAs about 5%. In our tests on F in ZnO and Al in Si, a cutoff of 620 eV with finer grids moved the meta-GGAs' change of gap, Fermi level and mass by at most 1%. For Al in 54 atoms of Si, a finer k-mesh moved HSE06's by 3%, 1% and under 1%. The array's shape matters. For 147 dopants in two shapes of cell, scaled to one concentration, r²SCAN's change of gap differed by a median of 0.012 eV (28% of it), and for one in ten by over 0.04 eV, or more than its own size. Between two shapes of cell, for 120 donors and acceptors in r²SCAN, the dopant's effect on the Fermi level differed by a median of 0.006 eV (2% of its depth), and for one in ten by over 0.04 eV (9%). Its effect on the mass differed by under 4% of the mass for nine in ten.", "r²SCAN, a meta-GGA": {"k_mesh": "3×3×3, through Γ", "spin": "It was run without spin.", "outcome": "Each dopant gives 1 free electron to the host's conduction band, or 6.3×10²⁰ cm⁻³.", "undoped_gap_eV": 2.964, "gap_change_eV": -0.007, "conduction_edge": {"shift_eV": -0.026, "weight_kept_percent": 100, "on_the_dopant_percent": 0.4}, "valence_edge": {"shift_eV": -0.019, "weight_kept_percent": 97, "on_the_dopant_percent": 0.0}, "free_electrons": {"with_the_dopant": {"fermi_level_above_the_conduction_edge_eV": 0.833, "fermi_level_above_the_valence_edge_eV": 3.79, "absorption_edge's_rise_eV": 0.827, "optical_mass_in_electron_masses": 0.392, "unscreened_plasma_energy_eV": 1.49}, "undoped_in_a_uniform_background": {"gap_change_eV": -0.008, "fermi_level_above_the_conduction_edge_eV": 0.84, "absorption_edge's_rise_eV": 0.834, "optical_mass_in_electron_masses": 0.389, "unscreened_plasma_energy_eV": 1.5}, "undoped_with_rigid_bands": {"fermi_level_above_the_conduction_edge_eV": 0.838, "absorption_edge's_rise_eV": 0.839, "optical_mass_in_electron_masses": 0.39, "optical_mass_by_axis": {"along a": 0.397, "along b": 0.39, "normal to a and b": 0.381}, "unscreened_plasma_energy_eV": 1.5, "states_at_the_fermi_level_per_eV_cm3": 1.4e+21}, "rigid_bands'_change_with_spin_orbit_coupling": {"fermi_level's_depth_eV": 0.0, "optical_mass_percent": 0}}, "band_at_the_fermi_surface": {"slope_over_the_undoped_band's": 0.99, "with_only_the_seven_nearest_put_down_to_the_array": 0.99, "with_the_array's_own_slowing": 0.99, "weight_kept_percent": 99, "on_the_dopant_percent": 0.3, "on_the_replaced_atom_when_undoped_percent": 0.8}, "scattering_potential_for_electrons_eV_ang3": 26.0}, "TASK, a meta-GGA made for band gaps": {"k_mesh": "3×3×3, through Γ", "spin": "It was run without spin.", "outcome": "Each dopant gives 1 free electron to the host's conduction band, or 6.3×10²⁰ cm⁻³.", "undoped_gap_eV": 4.06, "gap_change_eV": -0.02, "conduction_edge": {"shift_eV": -0.038, "weight_kept_percent": 100, "on_the_dopant_percent": 0.3}, "valence_edge": {"shift_eV": -0.017, "weight_kept_percent": 97, "on_the_dopant_percent": 0.0}, "free_electrons": {"with_the_dopant": {"fermi_level_above_the_conduction_edge_eV": 0.77, "fermi_level_above_the_valence_edge_eV": 4.809, "absorption_edge's_rise_eV": 0.752, "optical_mass_in_electron_masses": 0.408, "unscreened_plasma_energy_eV": 1.46}, "undoped_in_a_uniform_background": {"gap_change_eV": -0.024, "fermi_level_above_the_conduction_edge_eV": 0.776, "absorption_edge's_rise_eV": 0.755, "optical_mass_in_electron_masses": 0.405, "unscreened_plasma_energy_eV": 1.47}, "undoped_with_rigid_bands": {"fermi_level_above_the_conduction_edge_eV": 0.773, "absorption_edge's_rise_eV": 0.775, "optical_mass_in_electron_masses": 0.406, "optical_mass_by_axis": {"along a": 0.42, "along b": 0.403, "normal to a and b": 0.395}, "unscreened_plasma_energy_eV": 1.47, "states_at_the_fermi_level_per_eV_cm3": 1.4e+21}}, "band_at_the_fermi_surface": {"slope_over_the_undoped_band's": 1.0, "with_only_the_seven_nearest_put_down_to_the_array": 1.0, "with_the_array's_own_slowing": 0.99, "weight_kept_percent": 99, "on_the_dopant_percent": 0.3, "on_the_replaced_atom_when_undoped_percent": 0.9}, "scattering_potential_for_electrons_eV_ang3": 26.0}, "LAK, a meta-GGA made for gaps and bonding": {"k_mesh": "3×3×3, through Γ", "spin": "It was run without spin.", "outcome": "Each dopant gives 1 free electron to the host's conduction band, or 6.3×10²⁰ cm⁻³.", "undoped_gap_eV": 3.245, "gap_change_eV": -0.006, "conduction_edge": {"shift_eV": -0.024, "weight_kept_percent": 100, "on_the_dopant_percent": 0.4}, "valence_edge": {"shift_eV": -0.018, "weight_kept_percent": 97, "on_the_dopant_percent": 0.0}, "free_electrons": {"with_the_dopant": {"fermi_level_above_the_conduction_edge_eV": 0.814, "fermi_level_above_the_valence_edge_eV": 4.053, "absorption_edge's_rise_eV": 0.809, "optical_mass_in_electron_masses": 0.395, "unscreened_plasma_energy_eV": 1.49}, "undoped_in_a_uniform_background": {"gap_change_eV": -0.003, "fermi_level_above_the_conduction_edge_eV": 0.82, "absorption_edge's_rise_eV": 0.818, "optical_mass_in_electron_masses": 0.392, "unscreened_plasma_energy_eV": 1.49}, "undoped_with_rigid_bands": {"fermi_level_above_the_conduction_edge_eV": 0.82, "absorption_edge's_rise_eV": 0.82, "optical_mass_in_electron_masses": 0.393, "optical_mass_by_axis": {"along a": 0.4, "along b": 0.393, "normal to a and b": 0.385}, "unscreened_plasma_energy_eV": 1.49, "states_at_the_fermi_level_per_eV_cm3": 1.4e+21}}, "band_at_the_fermi_surface": {"slope_over_the_undoped_band's": 0.99, "with_only_the_seven_nearest_put_down_to_the_array": 0.99, "with_the_array's_own_slowing": 0.99, "weight_kept_percent": 99, "on_the_dopant_percent": 0.3, "on_the_replaced_atom_when_undoped_percent": 0.8}, "scattering_potential_for_electrons_eV_ang3": 26.0}, "no_result": {"HSE06": "It wasn't run in this cell."}, "agreement": "The methods agree on the number of free carriers. At the undoped lattice the gap changes by no more than 0.01 eV in r²SCAN and LAK, and narrows in TASK. Against the rigid bands', the optical mass changes by no more than 8% in r²SCAN, TASK and LAK."}, "run_times": ["PBEsol relaxation of a doped cell in VASP, 12 runs (60 atoms): 143 to 570 s each on 8 vCPUs (AMD EPYC).", "r²SCAN relaxation of a doped cell in VASP, 7 runs (60 to 150 atoms): 807 to 6,639 s each on 32 vCPUs (AMD EPYC, Intel Xeon).", "r²SCAN bands of the doped cell in VASP (150 atoms): 3,180 s on 32 vCPUs (AMD EPYC).", "r²SCAN bands of the undoped cell in VASP (150 atoms): 3,555 s on 32 vCPUs (AMD EPYC).", "r²SCAN bands of the undoped cell with carriers in a uniform background in VASP (150 atoms): 3,243 s on 32 vCPUs (AMD EPYC).", "TASK bands of the doped cell in VASP (150 atoms): 2,279 s on 32 vCPUs (AMD EPYC).", "TASK bands of the undoped cell in VASP (150 atoms): 3,076 s on 32 vCPUs (Intel Xeon).", "TASK bands of the undoped cell with carriers in a uniform background in VASP (150 atoms): 4,415 s on 32 vCPUs (AMD EPYC).", "LAK bands of the doped cell in VASP (150 atoms): 1,912 s on 32 vCPUs (AMD EPYC).", "LAK bands of the undoped cell in VASP (150 atoms): 3,774 s on 32 vCPUs (AMD EPYC).", "LAK bands of the undoped cell with carriers in a uniform background in VASP (150 atoms): 4,070 s on 32 vCPUs (AMD EPYC).", "r²SCAN stress of the doped cell in VASP (150 atoms): 3,012 s on 32 vCPUs (AMD EPYC).", "r²SCAN stress of the undoped cell in VASP (150 atoms): 4,655 s on 32 vCPUs (AMD EPYC)."]}